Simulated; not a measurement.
{"formula": "C7H12Ag3N3O6S", "space_group": "P-1", "property": "spin–orbit splittings at the band edges", "method": {"name": "r²SCAN with spin–orbit coupling", "program": "dft", "known_error": "In our tests on 11 semiconductors with no atom heavier than tellurium, r²SCAN's split-off energies were typically 5% under the measured ones (in Carrier and Wei, arXiv:cond-mat/0403409), while its gaps are usually too narrow, and its spin splittings have had only one test against measurement (Sakano et al., arXiv:1205.3005)."}, "notes": ["The bands, and so the gap, were made self-consistent with spin–orbit coupling, with no atom moved.", "The crystal has an inversion, which with time reversal keeps every level twofold, so no band's spins are split.", "Coordinates of k are in the reciprocal axes of the conventional cell.", "The remaining notes are on the crystal's structure and ground state.", "r²SCAN+rVV10 puts Cu's and Ag's filled d levels too high, so such a compound's gap is typically 0.6 to 1.1 eV too narrow, and can close."], "caution": "The crystal's structure or ground state is in some doubt; see the notes after the results.", "structure": {"cell": {"a": 5.904, "b": 8.199, "c": 13.421, "alpha": 92.1, "beta": 78.48, "gamma": 80.66}, "sites": [["Ag", "1a", 0, 0, 0], ["Ag", "1f", 0.5, 0, 0.5], ["Ag", "2i", 0.0431, 0.3261, 0.9668], ["Ag", "2i", 0.1277, 0.9034, 0.4002], ["C", "2i", 0.1367, 0.8647, 0.7123], ["C", "2i", 0.2156, 0.7165, 0.7566], ["C", "2i", 0.2229, 0.0075, 0.7404], ["C", "2i", 0.3631, 0.1547, 0.0908], ["C", "2i", 0.3692, 0.7134, 0.8225], ["C", "2i", 0.3804, 0.0022, 0.8041], ["C", "2i", 0.4572, 0.8544, 0.8463], ["O", "2i", 0.0007, 0.8653, 0.6469], ["O", "2i", 0.1159, 0.4527, 0.2646], ["O", "2i", 0.2482, 0.4964, 0.6095], ["O", "2i", 0.2448, 0.4023, 0.7791], ["O", "2i", 0.2587, 0.0322, 0.0883], ["O", "2i", 0.3241, 0.2857, 0.0441], ["N", "2i", 0.2522, 0.6682, 0.1024], ["N", "2i", 0.2498, 0.6552, 0.4212], ["N", "2i", 0.3654, 0.2322, 0.448], ["H", "2i", 0.1637, 0.1247, 0.7103], ["H", "2i", 0.1883, 0.5795, 0.3743], ["H", "2i", 0.2397, 0.7811, 0.1392], ["H", "2i", 0.2505, 0.2234, 0.4009], ["H", "2i", 0.2465, 0.5796, 0.1538], ["H", "2i", 0.2836, 0.3156, 0.5079], ["H", "2i", 0.2002, 0.6259, 0.4948], ["H", "2i", 0.4087, 0.649, 0.0514], ["H", "2i", 0.4274, 0.5974, 0.8528], ["H", "2i", 0.4995, 0.2827, 0.4083], ["H", "2i", 0.4285, 0.6242, 0.4026], ["H", "2i", 0.4453, 0.114, 0.8212], ["S", "2i", 0.1398, 0.5275, 0.7195]], "relaxed_in": "r²SCAN+rVV10", "starting_structure": "a measured one from the Crystallography Open Database"}, "values": {"r²SCAN_gap_without_the_coupling_eV": 2.92, "r²SCAN_gap_with_the_coupling_eV": 2.91, "valence_top_at": "zone-boundary point k = (0, 0.5, 0)", "conduction_bottom_at": "zone-boundary point k = (0.5, 0, 0)", "valence_spin_splitting_meV": 0, "valence_spin_splitting_coefficient_α_eV_Å": 0, "conduction_spin_splitting_meV": 0, "conduction_spin_splitting_coefficient_α_eV_Å": 0}, "ground_state": {"method": "r²SCAN+rVV10", "program": "dft", "energy_above_hull_meV_per_atom": 186, "magnetic_order": "none"}, "notes_on_the_results": {"notes": ["Without the coupling, neither edge is a threefold level that lies clear of the other bands, so no split-off energy is given.", "The remaining notes are on the crystal's structure and ground state.", "The crystal's relaxation moved far from the starting structure."]}, "run_times": {"this_property": ["r²SCAN single point, 2 runs (64 atoms): 13 s (16 k-points) and 33 s (80 k-points) on 16 vCPUs (AMD EPYC).", "r²SCAN single point with band energies, 3 runs (64 atoms, 16 k-points): from 30 s (bands at 82 k-points) to 34 s (bands at 110 k-points) on 16 vCPUs (AMD EPYC), summing to 94 s.", "r²SCAN+SOC single point with band energies (64 atoms, 16 k-points, with a search for the band edges over many further k-points): 44 s on 16 vCPUs (AMD EPYC).", "Together these used 49 vCPU-minutes."]}}